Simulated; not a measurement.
{"formula": "Au3ScO6", "space_group": "P-1", "property": "self-trapping of a carrier as a small polaron", "of": {"carrier": "hole"}, "method": {"name": "r²SCAN supercell at one k-point, searched from several distortions in PBEsol, with the carrier's self-interaction avoided by taking its energy from an orbital of the distorted, neutral cell and its forces from a run with a twentieth of it, and corrected for the cell's size", "program": "VASP 6.6.1, with our DFT code for the permittivities, and pydefect 0.10.1 for the correction", "known_error": "In 34 cases in oxides and halides, of which only three were free holes, it agreed with measurement on whether a carrier traps itself."}, "notes": ["Only a few of the crystal's bonds and sites were distorted, so a trap elsewhere isn't ruled out.", "The values leave out spin–orbit coupling.", "The remaining notes are on the crystal's structure and ground state.", "In our tests on compounds of Rh, Ir, Pd, Pt or Au with oxygen or a halogen, the gap in r²SCAN was typically 30 to 50% narrower than HSE06's, which may itself be too wide."], "caution": "Some of these results are doubtful; see the notes after them.", "values": {"trapping_energy_eV": 0.0}, "structure": {"cell": {"a": 4.367, "b": 5.727, "c": 5.832, "alpha": 67.9, "beta": 87.1, "gamma": 90.82}, "sites": [["Au", "1a", 0, 0, 0], ["Au", "1e", 0.5, 0.5, 0], ["Au", "1f", 0.5, 0, 0.5], ["Sc", "1g", 0, 0.5, 0.5], ["O", "2i", 0.1793, 0.1435, 0.6517], ["O", "2i", 0.2393, 0.6884, 0.154], ["O", "2i", 0.3172, 0.6549, 0.6745]], "relaxed_in": "r²SCAN", "starting_structure": "a guess, made by putting other elements into another crystal's structure, and relaxing or resizing it with learned potentials"}, "ground_state": {"method": "r²SCAN", "program": "our DFT code", "energy_above_hull_meV_per_atom": 0, "magnetic_order": "none"}, "notes_on_the_results": {"notes": ["The supercell has 60 atoms, and its images lie 9.6 Å apart. In that cell, at one mean-value k-point, away from Γ, VASP relaxed six starting distortions with PBEsol, in which none bound the hole, and then the likeliest of them with r²SCAN. In r²SCAN, at that k-point, the undistorted cell's highest filled orbital is 56% on O and 41% on Au, counting only what lies within spheres about the atoms.", "No self-trapped hole was found. Held on and around one O (one with 2 Au and 1 Sc neighbours), it costs 0.01 eV more than a free hole at the valence-band top, and is on the verge of spreading out. So the trapping energy is given as 0, though that cost is within this method's error. A large polaron, wider than the cell, isn't ruled out.", "A starting distortion around a single atom was calculated for O and Au, and for no other element. A lower state may have been missed, since the starting structures covered two of the three sites of O and two of the three sites of Au."]}, "run_times": {"this_property": ["Our DFT code, r²SCAN single point (10 atoms, 72 k-points): 9 s on 4 vCPUs (AMD EPYC).", "Our DFT code, r²SCAN DFPT Γ-point phonons, permittivity and Born charges with their ground state (10 atoms, 180 k-points, further k-points of its own for the field's response): 63 s on 16 vCPUs (AMD EPYC).", "pydefect, finite-size charge corrections, 2 runs: 3 to 4 s each on 4 vCPUs (AMD EPYC)."]}}